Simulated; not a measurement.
{"formula": "Cs4K2CuSi2O8", "space_group": "P4_2/mnm", "property": "Raman spectrum", "method": {"name": "harmonic modes at Γ, from force constants by displacements in r²SCAN, and Raman tensors by perturbation theory in PBEsol, with Placzek's formula for a powder's areas at 532 nm and 300 K, off resonance", "program": "The DFT code, with our own scripts for the modes, their symmetries and their areas", "known_error": "In our tests on 11 magnets with a gap, ten of them with a U, half of 62 measured Raman lines were met within 1.2%, and nine in ten within 3.8%."}, "notes": ["Strongest means of largest area. Widths aren't calculated, and a narrow line may stand taller.", "At third order the DFT code takes a magnet only in a GGA without a U, whose gap is usually far too narrow, and the response may then be several times too large. So the lines' areas, the permittivity and any longitudinal frequency are unsettled, and nothing that rests on them counts as a value.", "Only a few kinds of bond are examined in naming a mode's motion, so it may also stretch others.", "Scattering by magnons is left out.", "The remaining notes are on the crystal's structure and ground state.", "r²SCAN can choose the wrong magnetic order, or give one to a crystal that really has none."], "caution": "Some of these results are doubtful; see the notes after them.", "values": {"lines_allowed_by_symmetry": 32, "strongest_line_cm-1": null, "strongest_line_percent_of_area": null, "strongest_line_efficiency_1e-9_per_cm_per_sr": null, "total_efficiency_1e-9_per_cm_per_sr": null, "lines": [{"frequency_cm-1": 42, "symmetry": "B1g", "area_percent_of_strongest": null, "kinetic_energy_and_motion": "Cs 84%"}, {"frequency_cm-1": 44, "symmetry": "Eg", "area_percent_of_strongest": null, "kinetic_energy_and_motion": "Cs 76%, O 17%"}, {"frequency_cm-1": 50, "symmetry": "A1g", "area_percent_of_strongest": null, "kinetic_energy_and_motion": "Cs 100%"}, {"frequency_cm-1": 57, "symmetry": "Eg", "area_percent_of_strongest": null, "kinetic_energy_and_motion": "Cs 90%"}, {"frequency_cm-1": 61, "symmetry": "B1g", "area_percent_of_strongest": null, "kinetic_energy_and_motion": "Cs 90%"}, {"frequency_cm-1": 71, "symmetry": "B2g", "area_percent_of_strongest": null, "kinetic_energy_and_motion": "Cs 100%"}, {"frequency_cm-1": 100, "symmetry": "B2g", "area_percent_of_strongest": null, "kinetic_energy_and_motion": "Cs 99%"}, {"frequency_cm-1": 103, "symmetry": "Eg", "area_percent_of_strongest": null, "kinetic_energy_and_motion": "O 65%, Cs 20%; turns SiO₄ groups"}, {"frequency_cm-1": 105, "symmetry": "A1g", "area_percent_of_strongest": null, "kinetic_energy_and_motion": "Cs 100%"}, {"frequency_cm-1": 106, "symmetry": "B1g", "area_percent_of_strongest": null, "kinetic_energy_and_motion": "O 53%, Si 19%, Cs 19%; shifts SiO₄ groups"}, {"frequency_cm-1": 118, "symmetry": "Eg", "area_percent_of_strongest": null, "kinetic_energy_and_motion": "K 77%, O 21%"}, {"frequency_cm-1": 130, "symmetry": "B1g", "area_percent_of_strongest": null, "kinetic_energy_and_motion": "K 66%, O 28%"}, {"frequency_cm-1": 134, "symmetry": "Eg", "area_percent_of_strongest": null, "kinetic_energy_and_motion": "O 62%, Si 21%; shifts SiO₄ groups"}, {"frequency_cm-1": 179, "symmetry": "B1g", "area_percent_of_strongest": null, "kinetic_energy_and_motion": "O 78%, K 15%; turns SiO₄ groups"}, {"frequency_cm-1": 181, "symmetry": "A1g", "area_percent_of_strongest": null, "kinetic_energy_and_motion": "K 69%, O 21%"}, {"frequency_cm-1": 191, "symmetry": "B2g", "area_percent_of_strongest": null, "kinetic_energy_and_motion": "K 78%, O 15%"}, {"frequency_cm-1": 247, "symmetry": "A1g", "area_percent_of_strongest": null, "kinetic_energy_and_motion": "O 51%, K 31%, Si 18%; shifts SiO₄ groups"}, {"frequency_cm-1": 249, "symmetry": "Eg", "area_percent_of_strongest": null, "kinetic_energy_and_motion": "O 91%; turns SiO₄ groups"}, {"frequency_cm-1": 261, "symmetry": "B2g", "area_percent_of_strongest": null, "kinetic_energy_and_motion": "O 52%, Si 26%, K 21%; shifts SiO₄ groups"}, {"frequency_cm-1": 294, "symmetry": "Eg", "area_percent_of_strongest": null, "kinetic_energy_and_motion": "O 100%; bends SiO₄ groups"}, {"frequency_cm-1": 439, "symmetry": "B2g", "area_percent_of_strongest": null, "kinetic_energy_and_motion": "O 89%; bends SiO₄ groups"}, {"frequency_cm-1": 444, "symmetry": "A1g", "area_percent_of_strongest": null, "kinetic_energy_and_motion": "O 85%, Si 15%; bends SiO₄ groups"}, {"frequency_cm-1": 452, "symmetry": "B1g", "area_percent_of_strongest": null, "kinetic_energy_and_motion": "O 77%, Si 23%; bends SiO₄ groups"}, {"frequency_cm-1": 472, "symmetry": "Eg", "area_percent_of_strongest": null, "kinetic_energy_and_motion": "O 80%, Si 20%; bends SiO₄ groups"}, {"frequency_cm-1": 561, "symmetry": "A1g", "area_percent_of_strongest": null, "kinetic_energy_and_motion": "O 91%; bends SiO₄ groups"}, {"frequency_cm-1": 568, "symmetry": "B2g", "area_percent_of_strongest": null, "kinetic_energy_and_motion": "O 92%; bends SiO₄ groups"}, {"frequency_cm-1": 777, "symmetry": "Eg", "area_percent_of_strongest": null, "kinetic_energy_and_motion": "O 55%, Si 45%; stretches Si–O antisymmetrically"}, {"frequency_cm-1": 787, "symmetry": "A1g", "area_percent_of_strongest": null, "kinetic_energy_and_motion": "O 98%; stretches Si–O symmetrically"}, {"frequency_cm-1": 790, "symmetry": "B2g", "area_percent_of_strongest": null, "kinetic_energy_and_motion": "O 99%; stretches Si–O symmetrically"}, {"frequency_cm-1": 910, "symmetry": "B1g", "area_percent_of_strongest": null, "kinetic_energy_and_motion": "O 53%, Si 47%; stretches Si–O antisymmetrically"}, {"frequency_cm-1": 912, "symmetry": "A1g", "area_percent_of_strongest": null, "kinetic_energy_and_motion": "O 54%, Si 46%; stretches Si–O antisymmetrically"}, {"frequency_cm-1": 935, "symmetry": "B2g", "area_percent_of_strongest": null, "kinetic_energy_and_motion": "O 53%, Si 47%; stretches Si–O antisymmetrically"}], "optical_modes_by_where_symmetry_allows_them": {"Raman": "8A1g + 7B1g + 8B2g + 9Eg", "infrared": "6A2u + 16Eu", "neither Raman nor infrared": "3A1u + 7A2g + 7B1u + 3B2u"}, "mean_electronic_permittivity_in_PBEsol": null}, "structure": {"cell": {"a": 10.468, "c": 6.105}, "sites": [["Cs", "8i", 0.1382, 0.6143, 0], ["K", "4f", 0.3973, 0.3973, 0], ["Cu", "2a", 0, 0, 0], ["Si", "4f", 0.1756, 0.1756, 0], ["O", "8i", 0.1477, 0.3285, 0], ["O", "8j", 0.1015, 0.1015, 0.207]], "relaxed_in": "r²SCAN", "starting_structure": "a measured one from the Crystallography Open Database"}, "ground_state": {"method": "r²SCAN", "program": "dft", "energy_above_hull_meV_per_atom": 0, "magnetic_order": "ferromagnetic", "kind_of_order_is_decided_in_this_method": false}, "notes_on_the_results": {"notes": ["Its lines under 50 cm⁻¹ aren't counted among the strongest, in the shares or in the efficiencies. They lie close to the laser's own line, and their areas go nearly as the inverse square of an unsure frequency. As calculated, and in percent of the strongest line above 50 cm⁻¹, those areas are 2 at 42 and 5 at 44 cm⁻¹.", "By the unsettled areas, the line of largest area above 50 cm⁻¹, at 249 cm⁻¹ and of symmetry Eg, has an efficiency of 96.8 × 10⁻⁹ per cm and steradian, and 17% of the area of all the lines above 50 cm⁻¹. Together, they have 555 × 10⁻⁹ per cm and steradian.", "A spectrum might not resolve the strongest and the line at 247.2 cm⁻¹. As one line, they would have an efficiency of 135 × 10⁻⁹ per cm and steradian, but only vibrations that symmetry makes equal count as one line here.", "For the three strongest lines above 50 cm⁻¹ by the unsettled areas, the sites with at least 15% of the kinetic energy are: O2 (79%) in the Eg line at 249 cm⁻¹; O2 (36%), Si (19%), Cs (19%) and O1 (17%) in the B1g line at 106 cm⁻¹; Si (46%) and O1 (41%) in the A1g line at 912 cm⁻¹. An element's sites are numbered in the structure's order.", "With a least direct gap of only 1.71 eV in PBEsol, the Raman strengths are rough, and in our test a gap of 1.2 eV gave ZnO the wrong strongest line. They grow fast as a gap narrows, so any error in the gap shows in them, and a laser of 2.33 eV that is near the real gap, or above it, gives other strengths, by resonance.", "A separate calculation of its harmonic spectrum, by frozen waves, found no imaginary mode at its own wavevectors.", "The remaining notes are on the crystal's structure and ground state.", "The magnetic order is undecided, since the lowest states are too close to rank with confidence.", "The gap depends on the order: in r²SCAN and on the same k-points, another state, with opposed spins and no net moment, has a gap that is 0.07 eV wider.", "Without a U, the gap in r²SCAN of a compound with moments on an open d shell can be several times too narrow."]}, "run_times": {"this_property": ["r²SCAN finite-difference Γ-point phonons with their ground state (34 atoms, 24 k-points, spin-polarised): 7.9 min on 16 vCPUs (Intel Xeon).", "PBEsol single point (34 atoms, 16 k-points, spin-polarised): 89 s on 4 vCPUs (Intel Xeon).", "PBEsol single point (34 atoms, 54 k-points, spin-polarised): 27 s on 16 vCPUs (Intel Xeon).", "PBEsol DFPT Raman tensors and χ⁽²⁾ with their ground state (34 atoms, 36 k-points, 4×4×4 k-mesh for the field's response in a reduced basis, spin-polarised): 40 min on 16 vCPUs (Intel Xeon).", "PBEsol single point with band energies, 2 runs (34 atoms, 54 k-points, spin-polarised): 62 s (bands at 32 k-points) and 2.2 min (bands at 64 k-points) on 16 vCPUs (Intel Xeon).", "Together these used 14 vCPU-hours."]}}